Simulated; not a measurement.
{"formula": "Cs2NaCmCl6", "space_group": "Fm-3m", "property": "band gap", "method": {"name": "HSE06, without phonons or spin–orbit coupling, but for the values that name the coupling", "program": "dft", "known_error": "We have no test on such magnets, and in our tests on four magnetic dioxides of actinides HSE06 missed the measured gap by 0.3 eV on average."}, "notes": ["That is with the moments along c, and is only an estimate, since a magnet's band edges may be other states in the two methods.", "The remaining notes are on the crystal's structure and ground state.", "Nearly all the compounds of Cm from which the hull is built are copies of like elements' compounds, so a missing competing phase is likelier than usual.", "r²SCAN+rVV10 can choose the wrong magnetic order, or give one to a crystal that really has none."], "caution": "The crystal's structure or ground state is in some doubt; see the notes after the results.", "structure": {"cell": {"a": 10.753}, "sites": [["Cs", "8c", 0.25, 0.25, 0.25], ["Na", "4a", 0, 0, 0], ["Cm", "4b", 0.5, 0.5, 0.5], ["Cl", "24e", 0.2507, 0, 0]], "relaxed_in": "r²SCAN+rVV10", "starting_structure": "a guess, made by putting other elements into another crystal's structure, with its cell estimated from like compounds, by learned potentials and a fit to DFT's volumes"}, "values": {"band_gap_eV": 6.23, "gap_type": "direct", "valence_top_at": "Γ", "conduction_bottom_at": "Γ", "least_direct_gap_eV": 6.23, "band_gap_with_spin_orbit_eV": 5.71}, "ground_state": {"method": "r²SCAN+rVV10", "program": "dft", "energy_above_hull_meV_per_atom": 0, "band_gap_eV": 4.11, "band_gap_with_spin_orbit_eV": 3.6, "magnetic_order": "ferromagnetic", "kind_of_order_is_decided_in_this_method": false}, "notes_on_the_results": {"notes": ["Both edges belong to the majority spin.", "The gap with spin–orbit coupling is HSE06's, less the 0.52 eV that the coupling takes from the gap in r²SCAN+rVV10 on this structure.", "The remaining notes are on the crystal's structure and ground state.", "The magnetic order is undecided, since the lowest states are too close to rank with confidence. The spins lie 7.6 Å or more apart and hardly couple, so they would be paramagnetic at all but the lowest temperatures."]}, "run_times": {"this_property": ["HSE06 single point with band energies (10 atoms, 16 k-points, bands at 2 k-points, spin-polarised): 64 s on 16 vCPUs (Intel Xeon)."]}}